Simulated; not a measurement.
{"material": "rutile TiO₂ with 1 Sc for Ti and 1 interstitial Li in 16 formula units, in the lowest arrangement found, stress-free", "wanted": "its energy against competing phases", "series": ["rutile TiO₂ with 1 M for Ti and 1 interstitial Li in 16 formula units, in the lowest arrangement found, stress-free: M changes", "rutile TiO₂ with 1 Sc for Ti in 16 formula units, made neutral, in the lowest arrangement found, stress-free: what makes it neutral changes", "rutile TiO₂ with n times 1 Sc for Ti and 1 interstitial Li, in the lowest arrangement found, stress-free: the share changes"], "method": "Plane-wave PAW DFT in VASP 6.6.1 (a patched build, r10), at 0 K and without spin, in a neutral periodic cell, Ti₁₅ScLiO₃₂. It has a cutoff of 600 eV, mostly the GW potentials, a correction for Pulay stress, and 8 k-points, moved a quarter of a step off Γ. The learned potential PET-MAD relaxed all 5 distinct arrangements of the added and missing atoms. It then searched for distortions from 184 shaken starts, and PBEsol relaxed its lowest 6 minima and went on from the lowest. The arrangements had two searches, of which the second and longer favoured symmetric ones, and replaced the first only if PBEsol put it 3 meV per formula unit lower. Each functional relaxed the atoms and the lattice itself, and went on downhill wherever a vibration at Γ was unstable, alone or with a strain, whose stiffness was taken from the learned potential. So only distortions with this cell's period were tried. Each other phase has its own search and relaxations, in a cell and on a k-mesh of its own. HSE06's energies are for the r²SCAN+rVV10 structures, as PBEsol's on a fine k-mesh plus the hybrid's change from it on a coarse one.", "definitions": "A formula unit is that of the undoped host, TiO₂, with its share of any added or missing atoms. Energies have no zero-point or thermal part, and no surfaces. A cell's framework is the bonds of the cations on Ti's sites, up to 1.3 times each one's mean length. The cell counts as its phase while it keeps most of the ideal framework's bonds, gains few others, and keeps roughly its shape, so it may be tilted, distorted, or rebuilt around a dopant. Coordinations are Hoppe's effective ones.", "known_errors": ["Against measurements, where the first method is judged by marks that were set beforehand.", "The enthalpy from undoped rutile to anatase, brookite and α-PbO₂-type TiO₂, in r²SCAN+rVV10, PBEsol, the LDA and HSE06: 3 changes are off by 169%, 287%, 240% and 305% of their mean size (mark 50%); the sign is right in 0, 0, 0 and 0 of 3 (mark 100%). That misses.", "Every method here puts undoped anatase, brookite and α-PbO₂-type TiO₂ below rutile, though all three are measured to lie above it.", "In four cases, finer k-meshes moved these energies by up to 1.5 meV per formula unit (6% of that difference), and HSE06's by up to 4 meV (1% of that one).", "A doped cell is one arrangement, and not an average over them. So the arrangement, and the cell's shape, can decide the sign of a change, and of a trend with the share.", "The learned potential slightly favours polar forms. Of the first 135 cells that were searched again from another seed, two ended lower, by 1 and 4 meV per formula unit. "], "the anatase phase's energy over the rutile one's, in meV per formula unit": {"r²SCAN+rVV10": -22.6, "PBEsol": -76.6, "LDA": -51.4, "HSE06": -107.4, "methods_agree_on_the_sign": "yes"}, "changes": {"from": "rutile TiO₂, stress-free", "the anatase phase's energy over the rutile one's, in meV per formula unit": {"r²SCAN+rVV10": -18.3, "PBEsol": -13.8, "LDA": -16.8, "HSE06": -16.1, "methods_agree_on_the_sign": "yes"}}, "each_phase_in_r²SCAN+rVV10": {"rutile": {"space_group": "P1", "a_b_c_A": [4.59, 4.654, 2.96], "volume_per_formula_unit_A3": 31.61, "mean_bond_A_and_coordination": {"Ti": [1.951, 5.8], "Sc": [2.075, 6.0], "Li": [1.936, 5.0]}, "framework's_bonds": {"ideal": 96, "lost": 0, "new": 0}, "largest_shift_from_an_ideal_site_A": 0.25, "HSE06_gap_eV": 3.49}, "anatase": {"space_group": "Pmm2", "a_b_c_A": [3.799, 3.813, 9.507], "volume_per_formula_unit_A3": 34.43, "mean_bond_A_and_coordination": {"Sc": [2.056, 5.8], "Ti": [1.948, 5.9], "Li": [1.922, 4.3]}, "framework's_bonds": {"ideal": 96, "lost": 0, "new": 0}, "largest_shift_from_an_ideal_site_A": 0.28, "HSE06_gap_eV": 3.61}}, "run_times": ["a search with the learned potential PET-MAD, 2 runs (49 atoms): 339 to 440 s each on 16 vCPUs (AMD EPYC).", "a search with the learned potential PET-MAD, 2 runs (49 atoms): 234 to 576 s each on 32 vCPUs (AMD EPYC).", "PBEsol relaxation in VASP, 15 runs (49 atoms): 233 to 1,282 s each on 32 vCPUs (AMD EPYC, Intel Xeon).", "PBEsol forces on displaced atoms in VASP, 28 runs (49 atoms): 1,558 to 3,001 s each on 32 vCPUs (AMD EPYC, Intel Xeon).", "r²SCAN+rVV10 relaxation in VASP, 3 runs (49 atoms): 1,218 to 1,738 s each on 32 vCPUs (AMD EPYC, Intel Xeon).", "PBEsol permittivity and Born charges by perturbation theory in VASP, 3 runs (49 atoms): 1,434 to 3,396 s each on 32 vCPUs (AMD EPYC).", "r²SCAN+rVV10 forces on displaced atoms in VASP, 14 runs (49 atoms): 970 to 2,719 s each on 32 vCPUs (AMD EPYC, Intel Xeon).", "r²SCAN+rVV10 relaxation under constant forces in VASP, 4 runs (49 atoms): 2,129 to 3,179 s each on 32 vCPUs (AMD EPYC, Intel Xeon).", "r²SCAN+rVV10 levels on a fine mesh in VASP (49 atoms): 1,316 s on 32 vCPUs (AMD EPYC).", "PBEsol relaxation under constant forces in VASP, 2 runs (49 atoms): 970 to 1,295 s each on 32 vCPUs (AMD EPYC).", "PBEsol levels on a fine mesh in VASP, 3 runs (49 atoms): 755 to 1,140 s each on 32 vCPUs (AMD EPYC).", "LDA relaxation in VASP, 2 runs (49 atoms): 308 to 874 s each on 32 vCPUs (AMD EPYC).", "LDA forces on displaced atoms in VASP, 8 runs (49 atoms): 306 to 2,357 s each on 32 vCPUs (AMD EPYC, Intel Xeon).", "LDA permittivity and Born charges by perturbation theory in VASP (49 atoms): 9,148 s on 32 vCPUs (Intel Xeon).", "LDA relaxation under constant forces in VASP, 2 runs (49 atoms): 929 to 1,011 s each on 32 vCPUs (AMD EPYC).", "LDA levels on a fine mesh in VASP (49 atoms): 631 s on 32 vCPUs (AMD EPYC).", "HSE06 single point in VASP, 2 runs (49 atoms): 1,343 to 2,269 s each on 32 vCPUs (AMD EPYC, Intel Xeon).", "dielectric-dependent hybrid single point in VASP (49 atoms): 1,600 s on 32 vCPUs (AMD EPYC)."]}